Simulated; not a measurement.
{"formula": "Ca2Zn6Ga", "space_group": "P-3m1", "property": "electric field gradients and quadrupole couplings", "method": {"name": "r²SCAN", "program": "dft", "known_error": "In our tests on 74 crystals, 83 quadrupole couplings of various elements lay typically 10% from the measured ones, and within 25% four times in five, though small ones can be far off."}, "notes": ["The gradients are for atoms at rest. Vzz is the tensor's principal value of largest size. A coupling is the size of eQVzz/h, for the isotope's tabulated quadrupole moment Q (Stone, IAEA, INDC(NDS)-0833, 2021)."], "caution": "Some of these results are doubtful; see the notes after them.", "structure": {"cell": {"a": 5.606, "c": 6.048}, "sites": [["Ca", "2d", "1/3", "2/3", 0.1348], ["Zn", "6i", 0.1762, 0.8238, 0.6563], ["Ga", "1a", 0, 0, 0]], "relaxed_in": "r²SCAN", "starting_structure": "a calculated one from the Alexandria database"}, "values": {"sites": {"Ca": {"Vzz_1e21_V_per_m2": -0.03}, "Zn": {"Vzz_1e21_V_per_m2": -2.09, "asymmetry": 0.02, "isotope": "67Zn", "quadrupole_coupling_size_MHz": 6.17, "highest_NQR_line_MHz": 1.85}, "Ga": {"Vzz_1e21_V_per_m2": 1.76, "asymmetry": 0.0, "Vzz_axis": "along c", "isotope": "69Ga", "quadrupole_coupling_size_MHz": 7.28, "highest_NQR_line_MHz": 3.64}}}, "ground_state": {"method": "r²SCAN", "program": "dft", "energy_above_hull_meV_per_atom": 63, "magnetic_order": "none"}, "notes_on_the_results": {"notes": ["By Löwdin's projections, Ga's p orbital along the axis of Vzz holds 1.10 electrons, and the two across it 1.14 each on average. These counts move charge from anions to cations, so they compare only between sites with like neighbours, and to about 0.03 electron. In our tests an imbalance of under 0.2 electron followed the gradient poorly.", "At Ca and Zn, a coarser mesh of k-points may change the gradient by up to a quarter, or by 0.04 × 10²¹ V/m² where it is small.", "At Ca the asymmetry comes out as 0.00, and 43Ca's coupling and highest NQR line as 0.033 and 0.007 MHz. Only Vzz is given as a value, and it shows only that the gradient is near zero, since in a metal so small a one may be mostly the k-mesh's noise."]}, "run_times": {"this_property": ["r²SCAN single point with electric field gradients, 2 runs (9 atoms): 9 s (1,152 k-points) and 15 s (3,087 k-points) on 16 vCPUs (AMD EPYC).", "r²SCAN single point (9 atoms, 600 k-points): 23 s on 4 vCPUs (AMD EPYC).", "Together these used 7.9 vCPU-minutes."]}}